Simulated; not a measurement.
{"formula": "CaC4O4", "space_group": "I4_1/amd", "property": "effective masses", "method": {"name": "r²SCAN without spin–orbit coupling or phonons, as the bare bands' conductivity masses, averaged over each edge's carriers at 300 K", "program": "The DFT code and BoltzTraP2 26.3.1", "known_error": "We have no test on bands as narrow as its holes', whose masses depend strongly on the functional, and whose real carriers often hop as small polarons, while in our tests the electrons' masses of 12 semiconductors were 8% off HSE06's."}, "notes": ["A carrier's mass is the harmonic mean over directions.", "The distance to the next band is the least at one k-point, among the states within 0.1 eV of the edge.", "Coordinates of k are in the reciprocal axes of the conventional cell.", "The remaining notes are on the crystal's structure and ground state.", "The gap in r²SCAN is typically 20 to 30% too narrow, by our tests."], "structure": {"origin_choice": 2, "cell": {"a": 6.9, "c": 10.211}, "sites": [["Ca", "4a", 0, 0.75, 0.125], ["C", "8e", 0, 0.25, 0.1749], ["C", "8e", 0, 0.25, 0.3159], ["O", "16h", 0, 0.0901, 0.1162]], "relaxed_in": "r²SCAN", "starting_structure": "a calculated one from the Materials Project"}, "values": {"electron_mass_mₑ": 2.5, "electron_masses_by_direction_mₑ": {"in the ab plane": 3.2, "along c": 1.7}, "electron_density_of_states_mass_mₑ": 4.3, "effective_density_of_conduction_states_at_300_K_per_cm3": 2.2e+20, "conduction_bottom_at": "zone-boundary point k = (0, 0, 1)", "distance_to_the_next_conduction_band_eV": 0.0, "hole_mass_mₑ": 4.1, "hole_masses_by_direction_mₑ": {"in the ab plane": 4.2, "along c": 4.0}, "hole_density_of_states_mass_mₑ": 12, "effective_density_of_valence_states_at_300_K_per_cm3": 9.9e+20, "valence_top_at": "near k = (0.36, 0, 0)", "distance_to_the_next_valence_band_eV": 0.0}, "ground_state": {"method": "r²SCAN", "program": "dft", "energy_above_hull_meV_per_atom": 352, "magnetic_order": "none"}, "notes_on_the_results": {"notes": ["Two bands meet at the conduction bottom."]}, "run_times": {"this_property": ["r²SCAN single point with band energies, 2 runs (18 atoms, 75 k-points): 8 s (bands at 1 k-point) and 15 s (bands at 27 k-points) on 4 vCPUs (AMD EPYC).", "r²SCAN single point with band energies, 4 runs (18 atoms, 75 k-points): from 9 s (bands at 138 k-points) to 24 s (bands at 320 k-points) on 16 vCPUs (AMD EPYC), summing to 64 s.", "BoltzTraP2, band interpolation and Boltzmann transport (18 atoms, 7 bands, 291 irreducible k-points): 6 s on 4 vCPUs (Intel Xeon).", "Together these used 19 vCPU-minutes."]}}